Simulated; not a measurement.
{"formula": "Ca2Ni3RuP4", "space_group": "P-4m2", "property": "Mössbauer parameters", "of": {"nucleus": "99Ru"}, "method": {"name": "r²SCAN", "program": "dft", "known_error": "In our tests its isomer shifts missed 11 measured ones by 0.06 mm/s on average, of a range of 1.9."}, "notes": ["The parameters are for atoms at rest. Velocities are for the γ ray of 89.4 keV. The coupling is eQVzz, for the excited level's tabulated quadrupole moment Q of +231 mb (Stone, IAEA, INDC(NDS)-0833, 2021).", "The hyperfine field rests on the calculated magnetic order, leaves out its orbital and dipolar parts, which can be as large, and isn't given as a value. In our tests on two oxides, with parallel spins, it was 0.9 and 2.9 times the measured one.", "The isomer shift is against Ru metal, from the density at the nucleus by a straight line that is fitted to the measured shifts of 11 sites. Four of those are complex ions, which we calculated in salts of our own choice. We haven't compared this nucleus's calculated couplings with measured ones.", "The gradients are those of the magnetic state, whose order, uneven filling of the orbitals or slight distortion can give a site a gradient or an asymmetry that the structure's symmetry forbids."], "caution": "The crystal's structure or ground state is in some doubt; see the notes after the results.", "values": {"sites": {"Ru": {"isomer_shift_mm_per_s": -0.37, "quadrupole_coupling_mm_per_s": -0.26, "Vzz_1e21_V_per_m2": -3.41, "asymmetry": 0, "Vzz_axis": "along c", "contact_hyperfine_field_T": null}}}, "structure": {"cell": {"a": 3.959, "c": 9.334}, "sites": [["Ca", "2g", 0, 0.5, 0.2621], ["Ni", "1a", 0, 0, 0], ["Ni", "2g", 0, 0.5, 0.6164], ["Ru", "1b", 0.5, 0.5, 0], ["P", "1c", 0.5, 0.5, 0.5], ["P", "1d", 0, 0, 0.5], ["P", "2g", 0, 0.5, 0.8627]], "relaxed_in": "r²SCAN", "starting_structure": "a calculated one from the Alexandria database"}, "ground_state": {"method": "r²SCAN", "program": "dft", "energy_above_hull_meV_per_atom": 73, "magnetic_order": "antiferromagnetic", "kind_of_order_is_decided_in_this_method": false}, "notes_on_the_results": {"notes": ["At Ru the calculation gives a contact hyperfine field of size 0.7 T.", "By Löwdin's projections, Ru's d orbitals hold 7.50 electrons, and dxy + dx²−y² − (dxz + dyz)/2 − dz² is −0.17, with z along the axis of Vzz. These counts move charge from anions to cations, so they compare only between sites with like neighbours, and to about 0.03 electron. A positive imbalance makes Vzz more positive, but uneven p orbitals, which aren't counted, often outweigh it.", "The remaining notes are on the crystal's structure and ground state.", "The magnetic order is undecided, since the lowest states are too close to rank with confidence. DFT often gives a metal weak moments that the real one lacks, so this one's may not be real."]}, "run_times": {"this_property": ["r²SCAN single point with electric field gradients, 2 runs (20 atoms, spin-polarised): 44 s (324 k-points) and 66 s (676 k-points) on 16 vCPUs (AMD EPYC).", "r²SCAN single point (20 atoms, 324 k-points, spin-polarised): 47 s on 16 vCPUs (AMD EPYC).", "Together these used 42 vCPU-minutes."]}}